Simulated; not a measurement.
{"formula": "MnFe2", "space_group": "C2/m", "property": "altermagnetism and spin splitting", "method": {"name": "r²SCAN", "program": "dft", "known_error": "Its classing of a given order agreed with a second analysis for all 137 antiferromagnets in our tests, so it is as sure as the calculated order and structure."}, "notes": ["These values belong to the calculated collinear order, which may well not be the real one, and another order would have others.", "The remaining notes are on the crystal's structure and ground state.", "r²SCAN puts the magnetic metals Cr, Fe and Co too low in energy beside many of their compounds, so one that has been made can seem unstable, most of all where that element is among its competing phases.", "r²SCAN can give a metal moments that are too large, or that the real one lacks, and can choose the wrong order.", "r²SCAN's large moments on Mn made several metals' volumes over 5% too large in our tests."], "caution": "The crystal's structure or ground state is in some doubt; see the notes after the results.", "structure": {"cell": {"a": 8.894, "b": 3.026, "c": 5.768, "beta": 107.86}, "sites": [["Mn", "4i", 0.1624, 0, 0.0779], ["Fe", "4i", 0.1657, 0, 0.5779], ["Fe", "4i", 0.498, 0, 0.2653]], "relaxed_in": "r²SCAN", "starting_structure": "a calculated one from the Alexandria database"}, "values": {"is_altermagnet": false, "largest_spin_moment_within_a_sphere_μB": 3.28}, "ground_state": {"method": "r²SCAN", "program": "dft", "energy_above_hull_meV_per_atom": 72, "magnetic_order": "antiferromagnetic"}, "notes_on_the_results": {"notes": ["In the calculated order, spins are parallel out to 2.48 Å, and opposed in all of the Mn–Mn pairs at 2.53 Å and in half of the Fe2–Mn pairs at 2.56 Å. An element's sites are numbered as they come in the structure. The real crystal's pattern can be another.", "It isn't an altermagnet, since a translation takes one spin's atoms to the other's, which makes the two spins' bands the same at every k-point. None of the orders that were searched is one.", "The remaining notes are on the crystal's structure and ground state.", "The crystal's relaxation moved far from the starting structure."]}}